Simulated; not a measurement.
{"material": "amorphous Hf₃₈Si₃₂Y₃₀ oxynitride with 24% N", "family": "amorphous high-κ oxides", "design": {"base": "Y", "second": "Hf", "second_percent": 38, "third": "Si", "third_percent": 32, "fourth": null, "fourth_percent": 0, "nitrogen": 24}, "nominal_atomic_percent": {"Hf": 14.33, "N": 14.95, "O": 47.34, "Si": 12.07, "Y": 11.31}, "method": "One cell of this glass, which learned potentials quenched from the melt and DFT then relaxed. One cell's values scatter about the glass's. Springs kept the hot anions from pairing. So fast a quench leaves more disorder than a real glass has, and the composition may really crystallise or unmix. VASP then calculated the cells in r²SCAN+rVV10 at one k-point, without spin. A cell counts as relaxed if no force is over 0.15 eV/Å. A learned potential proposes how the ions follow a strain or a field, and directions in which it slides are pinned. That can leave one cell's modulus a fifth too high. The moduli are Voigt's averages, an upper bound. Neighbours are counted within 1.32 times the cation's usual distance to its three nearest anions, and their means are over the cations. The mean bond length averages each kind of bond's median. The formation energy is from the elements' crystals and molecules, whose runs had their own cutoff and k-meshes, with no correction. The electrons' responses are plain r²SCAN's. The spectrum is of independent electrons on a finer mesh, with the empty bands raised by HSE06's shift. Tauc's line is fitted where α is 30,000 to 200,000 per cm, and no gap is given where it ends well below the cells' lowest transitions. The index is at 633 nm, from ε∞ in a finite field, with that spectrum's dispersion.", "check_against_measurements": {"summary": "Against measurements on dense films and bulk glasses of oxides and oxynitrides, this method's mean error, and its root-mean-square error in a change, were: density 1% low and 5% (45 cases); Young's modulus 18% low and 21% (29 cases); index 1% high and 3% (34 cases); dielectric constant κ 3% low and 37% (76 cases); Tauc gap 13% low and 23% (31 cases, and 1 with no value). Over amorphous materials of all sorts, they were 1% high and 2% for 50 bond lengths, and 1% high and 13% for 53 coordination numbers. No formation energy or thermal conductivity was compared.", "properties": {"density": {"bar": "met", "least_change_taken_as_resolved": "12%"}, "Young's modulus": {"bar": "missed, with an error in a change of 21% (23% among films), against a bar of 11% and 64% for predicting no change", "least_change_taken_as_resolved": "26%"}, "refractive index": {"bar": "missed, with an error in a change of 4.1% among films, against a bar of 3.5% and 19% for predicting no change", "least_change_taken_as_resolved": "7%"}, "dielectric constant κ": {"bar": "missed, with an error in a change of 37% (45% among films), against a bar of 15% and 90% for predicting no change", "least_change_taken_as_resolved": "57%"}, "Tauc gap": {"bar": "missed, with an error in a change of 23%, against a bar of 9% and 39% for predicting no change", "least_change_taken_as_resolved": "26%"}, "mean bond length": {"bar": "missed, with an error in a change of 2.7% among films, against a bar of 2% and 22% for predicting no change", "least_change_taken_as_resolved": "4%"}, "mean coordination number": {"bar": "missed, with an error in a change of 13% (15% among films), against a bar of 10% and 69% for predicting no change", "least_change_taken_as_resolved": "17%"}}}, "atoms_in_the_cell": {"Hf": 15, "N": 15, "O": 48, "Si": 12, "Y": 11}, "density_g_per_cm3": 6.162, "youngs_modulus_gpa": 114.769, "mean_coordination": 5.395, "mean_bond_length_angstrom": 2.081, "formation_energy_ev_per_atom": -3.011, "static_dielectric_constant": 13.709, "refractive_index": 2.02, "tauc_gap_ev": 4.49, "bulk_modulus_gpa": 99.369, "shear_modulus_gpa": 43.888, "electronic_dielectric_constant": 3.934, "hse06_gap_between_levels_at_gamma_ev": 4.027, "failures": [], "structure_from_the_learned_potential": {"cubic_cell_side_angstrom": 11.057, "positions_angstrom": {"Hf": [[10.281, 7.088, 1.402], [10.944, 9.715, 4.246], [10.884, 1.617, 10.914], [5.954, 10.226, 9.992], [1.214, 6.843, 4.326], [2.456, 1.031, 3.016], [8.052, 1.318, 1.259], [3.193, 2.293, 5.908], [5.854, 1.003, 7.229], [2.904, 0.374, 9.637], [10.803, 7.26, 7.262], [4.376, 9.047, 2.715], [9.397, 4.659, 6.065], [8.941, 1.79, 8.438], [7.524, 6.977, 7.458]], "N": [[1.176, 1.567, 9.193], [0.648, 8.475, 5.758], [6.887, 2.799, 8.52], [7.006, 9.008, 0.252], [4.235, 0.024, 2.8], [9.027, 7.353, 10.664], [2.984, 5.834, 4.993], [9.251, 0.688, 10.359], [3.968, 9.653, 10.166], [6.755, 1.656, 2.836], [10.122, 0.022, 7.852], [3.0, 8.439, 4.075], [1.719, 0.121, 4.751], [6.819, 5.893, 0.342], [9.357, 5.776, 7.923]], "O": [[9.15, 8.384, 7.755], [0.046, 5.816, 5.691], [2.488, 9.005, 1.267], [5.921, 5.343, 7.444], [9.292, 5.128, 1.472], [1.339, 10.996, 0.015], [6.643, 7.566, 9.201], [8.537, 7.892, 2.259], [10.13, 3.198, 9.86], [1.283, 2.578, 4.317], [10.165, 0.774, 4.769], [7.493, 3.722, 5.989], [6.773, 10.465, 8.199], [5.091, 2.939, 6.591], [1.795, 2.615, 1.669], [6.434, 9.229, 2.891], [9.942, 2.138, 1.621], [5.222, 7.124, 3.836], [9.607, 3.592, 4.336], [4.039, 2.172, 4.024], [10.982, 8.91, 0.556], [0.146, 8.195, 3.016], [2.671, 7.197, 10.289], [6.932, 8.401, 6.231], [1.45, 5.999, 8.29], [0.836, 10.75, 2.446], [8.208, 6.212, 5.598], [8.593, 10.542, 1.908], [5.992, 0.648, 5.107], [6.475, 0.774, 0.032], [1.952, 3.957, 10.395], [0.447, 8.113, 9.031], [1.03, 1.647, 6.675], [7.903, 1.148, 6.706], [0.266, 6.092, 10.8], [0.552, 5.819, 2.671], [3.843, 0.599, 6.651], [4.479, 7.695, 1.095], [3.508, 1.836, 10.969], [4.807, 0.93, 9.04], [9.06, 9.297, 4.633], [4.118, 4.029, 0.925], [2.659, 3.725, 7.165], [7.521, 3.37, 0.606], [4.094, 7.768, 6.424], [9.97, 3.072, 7.266], [1.838, 10.458, 8.028], [6.894, 4.972, 2.815]], "Si": [[1.197, 6.823, 9.711], [7.332, 7.404, 10.702], [3.922, 7.235, 4.862], [0.576, 1.324, 5.128], [7.671, 9.241, 1.8], [7.664, 4.822, 1.413], [2.782, 3.204, 0.457], [6.408, 3.789, 7.197], [5.375, 1.082, 3.621], [3.439, 8.378, 0.023], [0.636, 0.54, 7.951], [1.083, 9.851, 1.132]], "Y": [[8.097, 2.013, 4.657], [5.058, 5.697, 1.934], [9.158, 5.175, 10.048], [10.973, 3.762, 2.722], [5.633, 2.649, 10.468], [7.467, 7.634, 4.25], [0.868, 3.654, 8.455], [9.725, 9.414, 9.771], [2.713, 9.649, 6.127], [8.433, 10.066, 6.545], [3.568, 5.681, 7.187]]}}, "structure_relaxed_by_dft": {"cubic_cell_side_angstrom": 11.023, "positions_angstrom": {"Hf": [[10.25, 7.058, 1.401], [10.91, 9.697, 4.203], [10.889, 1.612, 10.897], [5.958, 10.15, 9.932], [1.209, 6.823, 4.317], [2.428, 1.02, 3.014], [8.037, 1.305, 1.24], [3.185, 2.344, 5.897], [5.84, 1.01, 7.201], [2.901, 0.344, 9.577], [10.766, 7.256, 7.23], [4.374, 9.006, 2.689], [9.366, 4.652, 6.059], [8.908, 1.79, 8.428], [7.497, 6.994, 7.453]], "N": [[1.174, 1.556, 9.159], [0.649, 8.445, 5.728], [6.857, 2.786, 8.496], [6.997, 8.999, 0.294], [4.2, 0.008, 2.783], [8.988, 7.321, 10.622], [2.977, 5.794, 5.008], [9.251, 0.677, 10.338], [3.968, 9.599, 10.132], [6.716, 1.65, 2.804], [10.087, 0.029, 7.811], [2.994, 8.392, 4.048], [1.663, 0.092, 4.72], [6.79, 5.878, 0.358], [9.312, 5.759, 7.911]], "O": [[9.11, 8.373, 7.716], [0.044, 5.796, 5.678], [2.491, 8.953, 1.266], [5.905, 5.348, 7.478], [9.263, 5.107, 1.479], [1.363, 10.94, 11.018], [6.597, 7.637, 9.203], [8.517, 7.861, 2.262], [10.084, 3.161, 9.811], [1.305, 2.568, 4.301], [10.11, 0.789, 4.752], [7.464, 3.753, 5.977], [6.826, 10.468, 8.171], [5.091, 2.946, 6.546], [1.775, 2.58, 1.649], [6.417, 9.229, 2.911], [9.914, 2.14, 1.613], [5.217, 7.085, 3.834], [9.584, 3.592, 4.319], [4.021, 2.145, 4.007], [10.951, 8.859, 0.54], [0.161, 8.17, 2.988], [2.662, 7.146, 10.247], [6.888, 8.404, 6.214], [1.418, 5.994, 8.251], [0.811, 10.718, 2.407], [8.19, 6.226, 5.61], [8.609, 10.522, 1.946], [5.969, 0.614, 5.087], [6.479, 0.735, 0.02], [1.891, 3.952, 10.373], [0.436, 8.105, 9.004], [1.047, 1.659, 6.652], [7.877, 1.181, 6.66], [0.245, 6.07, 10.765], [0.57, 5.798, 2.652], [3.819, 0.638, 6.629], [4.478, 7.627, 1.088], [3.476, 1.834, 10.89], [4.816, 0.87, 9.013], [9.033, 9.256, 4.602], [4.094, 4.008, 0.913], [2.697, 3.739, 7.209], [7.511, 3.348, 0.579], [4.092, 7.754, 6.404], [9.941, 3.059, 7.235], [1.837, 10.418, 7.976], [6.871, 4.896, 2.819]], "Si": [[1.174, 6.807, 9.682], [7.295, 7.395, 10.703], [3.909, 7.19, 4.845], [0.563, 1.327, 5.115], [7.667, 9.231, 1.832], [7.635, 4.793, 1.407], [2.753, 3.192, 0.443], [6.383, 3.798, 7.188], [5.348, 1.061, 3.6], [3.442, 8.32, 0.019], [0.635, 0.537, 7.918], [1.086, 9.801, 1.113]], "Y": [[8.054, 2.036, 4.625], [5.031, 5.641, 1.98], [9.115, 5.138, 10.024], [10.942, 3.75, 2.71], [5.605, 2.605, 10.456], [7.434, 7.619, 4.254], [0.858, 3.648, 8.412], [9.664, 9.381, 9.738], [2.731, 9.634, 6.084], [8.411, 10.068, 6.496], [3.541, 5.72, 7.226]]}}, "run_times": ["melt and quench on the learned potential PET-MAD-S 1.6 (with VASP's single points, to correct its pressure), 6 runs (98 to 101 atoms): 4,198 to 5,145 s each on 4 vCPUs (Intel Xeon).", "r²SCAN+rVV10 relaxation in VASP, 6 runs (98 to 101 atoms): 398 to 972 s each on 16 vCPUs (AMD EPYC, Intel Xeon).", "r²SCAN response to a field in VASP, 4 runs (98 to 101 atoms): 1,410 to 1,757 s each on 16 vCPUs (AMD EPYC).", "r²SCAN+rVV10 force constants in VASP, 4 runs (98 to 101 atoms): 646 to 1,360 s each on 16 vCPUs (AMD EPYC).", "r²SCAN+rVV10 elastic constants in VASP, 6 runs (98 to 101 atoms): 787 to 1,191 s each on 16 vCPUs (AMD EPYC, Intel Xeon).", "HSE06 levels in VASP, 4 runs (98 to 101 atoms): 176 to 293 s each on 16 vCPUs (AMD EPYC, Intel Xeon).", "r²SCAN optical spectrum in VASP, 4 runs (98 to 101 atoms): 579 to 806 s each on 16 vCPUs (AMD EPYC)."]}